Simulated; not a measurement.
{"formula": "HfNi5Sb", "space_group": "P4/mmm", "property": "electric field gradients and quadrupole couplings", "method": {"name": "r²SCAN", "program": "dft", "known_error": "In our tests on 74 crystals, 83 quadrupole couplings of various elements lay typically 10% from the measured ones, and within 25% four times in five, though small ones can be far off."}, "notes": ["Spin–orbit coupling is left out, which can move the gradients at and beside Hf and Sb. In our tests it moved some heavy elements' by next to nothing, and Bi's in Bi₂Se₃ by over half."], "caution": "Some of these results are doubtful; see the notes after them.", "structure": {"cell": {"a": 3.688, "c": 7.215}, "sites": [["Hf", "1a", 0, 0, 0], ["Ni", "1c", 0.5, 0.5, 0], ["Ni", "4i", 0, 0.5, 0.2556], ["Sb", "1d", 0.5, 0.5, 0.5]], "relaxed_in": "r²SCAN", "starting_structure": "a guess, made by putting other elements into a known structure and scaling its cell"}, "values": {"sites": null}, "ground_state": {"method": "r²SCAN", "program": "dft", "energy_above_hull_meV_per_atom": 112, "magnetic_order": "none"}, "notes_on_the_results": {"notes": ["The gradients are for atoms at rest. Vzz is the tensor's principal value of largest size, in 10²¹ V/m², and η its asymmetry. C_Q is the size of eQVzz/h, for ¹²¹Sb, which has spin 5/2 and Q = −543 mb (Stone, IAEA, INDC(NDS)-0833, 2021). A site's number counts its element's sites in the structure's order. None is given as a value, since a gradient at Sb didn't settle.", "The gradient at Sb didn't settle, since its Vzz of about −0.10 changes by 0.05 on a coarser mesh of k-points.", "Vzz at other sites: Hf +1.48, Ni1 −3.00, Ni2 +1.83.", "At another element's site that isn't called unsure, a coarser mesh of k-points may change the gradient by up to a quarter, or by 0.04 × 10²¹ V/m² where it is small."]}, "run_times": {"this_property": ["r²SCAN single point with electric field gradients (7 atoms, 3,872 k-points): 19 s on 16 vCPUs (AMD EPYC).", "r²SCAN single point with electric field gradients (7 atoms, 1,960 k-points): 33 s on 4 vCPUs (AMD EPYC).", "Together these used 7.3 vCPU-minutes."]}}